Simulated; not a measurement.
{"formula": "ZrGeTe4", "space_group": "Cmc2_1", "property": "point defect", "of": {"defect": "Br on Te's site", "site": ["Te", "4a", 0, 0.2217, 0.4233]}, "method": {"name": "r²SCAN+rVV10 supercell at one k-point, searched from several starting structures in PBEsol, corrected for its size, and set against HSE06's band edges", "program": "VASP 6.6.1, with our DFT code for the band edges and the permittivity, and pydefect 0.10.1 for the correction"}, "notes": ["Charges from +3 to −1 were calculated, in a supercell of 48 atoms whose images lie 10.1 Å apart. There, at one mean-value k-point, away from Γ, VASP relaxed 18 defect structures with PBEsol, and then, with r²SCAN+rVV10, the best at each charge that the defect held. A relaxation stops, often at its first step in the second functional, once it is predicted to gain under 4 meV more in the first or 8 meV in the second, and that gain is counted. One that runs out of steps may have up to 50 meV left. The size correction (after Kumagai and Oba) uses a static permittivity of 11 to 21 by axis. Of three sites it is on the one that is lowest at a charge of +1, by 0.30 and 0.40 eV in PBEsol. Its other charges were started only there, and on another site its levels may differ. Of the four sites that Te has, only three were calculated.", "Br₂ is taken as no richer than at 1000 K and 1 bar, and all else is at 0 K.", "Only the nearest neighbours are listed, so longer bonds may be left out."], "caution": "Some of these results are doubtful; see the notes after them.", "values": {"host_band_gap_eV": 0.75, "stable_charges": [1, 0], "transition_levels": [{"charges": "+1/0", "above_valence_band_eV": 0.72, "below_conduction_band_eV": 0.02, "kind": "shallow donor"}], "formation_energy_with_fermi_level_at_valence_band_top_eV": {"+1": 0.29, "0": 1.02}, "formation_energy_with_fermi_level_in_mid_gap_eV": 0.67, "growth_for_these_energies": {"favours_the_defect": "most", "chemical_potentials_from_elements_at_0_K_eV": {"Br": -1.21, "Te": -0.14}, "in_equilibrium_with": ["elemental Ge", "solid ZrBr₄ (structure by analogy)"]}}, "structure": {"cell": {"a": 4.007, "b": 16.194, "c": 11.078}, "sites": [["Zr", "4a", 0, 0.1529, 0], ["Ge", "4a", 0, 0.2716, 0.1911], ["Te", "4a", 0, 0.1208, 0.7264], ["Te", "4a", 0, 0.2217, 0.4233], ["Te", "4a", 0, 0.3994, 0.6859], ["Te", "4a", 0, 0.4815, 0.4698]], "relaxed_in": "r²SCAN+rVV10", "starting_structure": "a measured one from the Crystallography Open Database"}, "ground_state": {"method": "r²SCAN+rVV10", "program": "our DFT code", "energy_above_hull_meV_per_atom": 0, "magnetic_order": "none"}, "notes_on_the_results": {"notes": ["Aligned by the mean electrostatic potential, HSE06's valence-band top lies 0.15 eV below r²SCAN+rVV10's, and its conduction-band bottom 0.15 eV above r²SCAN+rVV10's, whose gap is 0.45 eV with the supercell's settings. These values leave out spin–orbit coupling, which narrows the ground state's gap by 0.09 eV. Unless it is said below, a deep level stays put while those edges move, so its depth changes by that edge's shift.", "The level (+1/0) is shallow: no deeper state of its electron was found by a search that began in PBEsol, and a hydrogen-like model with a calculated band mass of 0.39 free-electron masses binds it by roughly 0.021 eV.", "At a charge of +1, it has 1 Ge at 2.83 Å and 2 Zr at 2.84 Å, where Te had 1 Ge at 2.70 Å and 2 Zr at 2.98 Å, and lies 0.3 Å off the site.", "With the Fermi level at the valence-band top, the formation energy is 1.85 eV at a charge of −1. By these runs that charge is never stable, and in a larger cell the defect may not keep it.", "The remaining notes are on the crystal's structure and ground state.", "In r²SCAN+rVV10, a gap as narrow as this crystal's is often half the real one, or less."], "on_the_method": {"known_error": "Twenty donors' levels were 0.15 eV from measured ones on average, but the seven deeper than 0.1 eV were 0.4 off and the worst 1.4; formation energies were 0.5 eV off for Schottky and Frenkel pairs, nearly all in halides, and a like calculation of neutral oxygen vacancies was 0.8 eV off."}}, "run_times": {"this_property": ["Our DFT code, r²SCAN single point, 2 runs (12 atoms): 9 s (24 k-points) and 18 s (120 k-points) on 4 vCPUs (AMD EPYC).", "Our DFT code, r²SCAN single point with band energies (12 atoms, 81 k-points, bands at 100 k-points): 24 s on 16 vCPUs (AMD EPYC).", "Our DFT code, r²SCAN single point with band energies (12 atoms, 81 k-points, bands at 18 k-points): 30 s on 4 vCPUs (AMD EPYC).", "Our DFT code, HSE06 single point with band energies (12 atoms, 81 k-points, bands at 4 k-points): 2.9 min on 32 vCPUs (AMD EPYC).", "Our DFT code, r²SCAN single point with band energies (12 atoms, 81 k-points, bands at 4 k-points): 23 s on 4 vCPUs (AMD EPYC).", "Our DFT code, r²SCAN DFPT Γ-point phonons, permittivity and Born charges with their ground state (12 atoms, 120 k-points, further k-points of its own for the field's response): 3.2 min on 16 vCPUs (AMD EPYC).", "pydefect, finite-size charge corrections, 17 runs: 2 to 3 s each on 4 vCPUs (AMD EPYC), summing to 36 s.", "Its runs, timed or not, include those on the perfect crystal, and any on an element, but not those behind its hull of competing phases."]}}